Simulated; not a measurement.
{"formula": "TiO(IO3)2", "space_group": "Cmc2_1", "property": "relaxed structure and formation energy", "method": {"name": "r²SCAN+rVV10", "program": "our DFT code", "known_error": "On crystals of molecules or chains in our tests, it missed measured formation enthalpies by 0.07 eV per atom and volumes by 3% on average. Its competing phases and elements may have used any of our builds. Put on one zero, their energies agreed within 0.13 meV per atom in nine of ten, but about one magnetic run in fifty ended in another state."}, "notes": ["A learned potential took the relaxation's first steps, and DFT finished it. No distortion of lower symmetry was looked for, except any that an order of spins or orbitals brings, so the crystal may be unstable against one.", "The values with spin–orbit coupling rest on a further run, with no atom moved. All the others leave it out. In our tests on six compounds, our DFT code and VASP differed by 0.01 eV per atom on average in the coupling's effect on the formation energy.", "The hull is built from a list of measured and predicted phases of these elements, in the same method. Most of those were relaxed by a learned potential and then loosely by DFT, which in a few left the potential's cell as it was.", "In our tests the cohesive energies of 22 transition metals missed by 0.4 eV per atom on average, and a compound carries its elements' errors in proportion.", "A label such as O1 counts that element's sites, in the structure's order.", "The formation energy is relative to ω-Ti (lower in r²SCAN+rVV10 than its usual form), solid I₂ and O₂ molecules.", "Our list of phases has no other structure of this formula, so none was compared.", "The gap in r²SCAN+rVV10 is typically 20 to 30% too narrow, by our tests."], "values": {"formation_energy_eV_per_atom": -1.217, "energy_above_hull_meV_per_atom": 8, "cohesive_energy_eV_per_atom": 3.99, "band_gap_eV": 2.82, "gap_is_direct": false, "least_direct_gap_eV": 2.86, "density_g_per_cm3": 4.66, "volume_Å3_per_atom": 14.73, "magnetic_order": "none", "formation_energy_with_spin_orbit_eV_per_atom": -1.205, "band_gap_with_spin_orbit_eV": 2.77, "least_direct_gap_with_spin_orbit_eV": 2.8, "dimensions_of_bonding": 1, "is_polar": true, "nearest_neighbours_Å": {"Ti–O": 1.77, "I–O": 1.79}, "neighbours": {"Ti": "6 O (1 at 1.77, 4 at 2.00 and 1 at 2.03 Å) [TiO₆ octahedron, uneven bonds, angles 86 to 94°]", "I": "3 O (1 at 1.79 and 2 at 1.86 Å) [IO₃ trigonal pyramid]", "O1": "2 Ti at 1.77 and 2.03 Å (143° apart)", "O2": "1 I at 1.86 Å and 1 Ti at 2.00 Å (I–O–Ti 131°)", "O3": "1 I at 1.86 Å and 1 Ti at 2.00 Å (I–O–Ti 137°)", "O4": "1 I at 1.79 Å"}, "shortest_distances_of_other_pairs_Å": {"Ti–Ti": 3.59}, "lowest_mixture_of_other_formulas": [{"formula": "Ti(IO3)4", "space_group": "P-1", "share_of_atoms": 0.85, "formation_energy_eV_per_atom": -0.845, "structure_is_from": "OQMD"}, {"formula": "TiO2", "space_group": "Pbcn", "share_of_atoms": 0.15, "formation_energy_eV_per_atom": -3.38, "structure_is_from": "the Materials Project"}], "energy_above_that_mixture_meV_per_atom": 8}, "structure": {"cell": {"a": 10.173, "b": 8.062, "c": 7.186}, "sites": [["Ti", "4a", 0, 0.0054, 0], ["I", "8b", 0.2416, 0.3062, 0.2344], ["O", "4a", 0, 0.0752, 0.2328], ["O", "8b", 0.1369, 0.1678, 0.5429], ["O", "8b", 0.1378, 0.1701, 0.9266], ["O", "8b", 0.1695, 0.4918, 0.7356]], "relaxed_in": "r²SCAN+rVV10", "before_relaxation": {"source": "a calculated one from the Materials Project", "space_group": "Cmc2_1", "cell": {"a": 10.251, "b": 8.1, "c": 7.201}, "sites": [["Ti", "4a", 0, 0.0046, 0], ["I", "8b", 0.2437, 0.3054, 0.2366], ["O", "4a", 0, 0.0734, 0.2358], ["O", "8b", 0.1368, 0.1678, 0.5453], ["O", "8b", 0.1375, 0.17, 0.9287], ["O", "8b", 0.1714, 0.4944, 0.7378]]}}, "notes_on_the_results": {"notes": ["Through its 6 O, Ti shares corners with 2 Ti (Ti–O–Ti 143°) and 4 I. Through its 3 O, I shares corners with 2 Ti.", "The strongest bonds, judged by their lengths, form chains, and the shortest contact between those is I–O at 2.57 Å.", "The TiO₂ in the mixture lies 9 meV per atom below its usual form, which is in space group P4_2/mnm (COD 9001681).", "The relaxed crystal is itself among the listed phases, one from the Materials Project, and the Materials Project or the COD lists a sample in its space group.", "No moments survive from a start with parallel spins.", "The band gap is indirect, from Γ to the zone-boundary point k = (1, 0, 0). The least direct gap lies at the zone-boundary point k = (1, 0, 0). Here k is in the reciprocal axes of the conventional cell."]}, "run_times": {"relaxation_and_ground_state": ["Our DFT code, r²SCAN+rVV10 single point, 2 runs (20 atoms): 12 s (3×3×3 k-mesh) and 24 s (36 k-points, spin-polarised) on 4 vCPUs (AMD EPYC).", "Our DFT code, r²SCAN+rVV10 relaxation, 2 runs (20 atoms): 15 s (144 k-points, 2 steps) and 18 s (36 k-points, 11 steps) on 16 vCPUs (AMD EPYC).", "Our DFT code, r²SCAN+rVV10 single point with band energies (20 atoms, 36 k-points, bands at 53 k-points): 15 s on 16 vCPUs (AMD EPYC).", "Our DFT code, r²SCAN+rVV10 single point with band energies (20 atoms, 36 k-points, bands at 8 k-points): 19 s on 4 vCPUs (AMD EPYC).", "Our DFT code, r²SCAN+rVV10+SOC single point with band energies (20 atoms, 3×3×3 k-mesh, bands at 10 k-points): 17 s on 16 vCPUs (AMD EPYC).", "Together these used 21 vCPU-minutes."]}}